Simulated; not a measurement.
{"formula": "AuSc6S4", "space_group": "Cmcm", "property": "Mössbauer parameters", "of": {"nucleus": "197Au"}, "method": {"name": "r²SCAN", "program": "dft", "known_error": "Those of linear gold(I) were 11 to 38% too small, and those of square-planar gold(III) up to 1.9 mm/s off, most of all where the measured one is near zero."}, "notes": ["Spin–orbit coupling is left out, which can move the gradients at and beside Au. In our tests it moved some heavy elements' by next to nothing, and Bi's in Bi₂Se₃ by over half.", "Where the asymmetry is near 1, the signs and Vzz's axis say little.", "The line was fitted to shifts from −1.47 to +2.45 mm/s, so one outside that range may be further off."], "structure": {"cell": {"a": 3.652, "b": 12.114, "c": 18.816}, "sites": [["Au", "4c", 0, 0.1647, 0.25], ["Sc", "4a", 0, 0, 0], ["Sc", "4c", 0, 0.8396, 0.25], ["Sc", "8f", 0, 0.2732, 0.0872], ["Sc", "8f", 0, 0.4509, 0.6639], ["S", "8f", 0, 0.0885, 0.6233], ["S", "8f", 0, 0.3607, 0.5403]], "relaxed_in": "r²SCAN", "starting_structure": "a calculated one from the Alexandria database"}, "values": {"sites": {"Au": {"isomer_shift_mm_per_s": null, "quadrupole_splitting_mm_per_s": -2.32, "Vzz_1e21_V_per_m2": -19.0, "asymmetry": 0.97, "Vzz_axis": "along c"}}}, "ground_state": {"method": "r²SCAN", "program": "dft", "energy_above_hull_meV_per_atom": 0, "magnetic_order": "none"}, "notes_on_the_results": {"notes": ["The parameters are for atoms at rest. Velocities are for the γ ray of 77.3 keV. The splitting has the sign of eQVzz, for the ground level's tabulated quadrupole moment Q of +547 mb (Stone, IAEA, INDC(NDS)-0833, 2021).", "At Au the isomer shift comes out as +6.55 mm/s.", "By Löwdin's projections in the DFT code, Au's d orbitals hold 9.54 electrons, and dxy + dx²−y² − (dxz + dyz)/2 − dz² is −0.01, with z along the axis of Vzz. These counts move charge from anions to cations, so they compare only between sites with like neighbours, and to about 0.03 electron. A positive imbalance makes Vzz more positive, but uneven p orbitals, which aren't counted, often outweigh it.", "The isomer shift is against a source in Pt, from the density at the nucleus by a straight line that is fitted to the measured shifts of 12 sites. It misses those by nearly a fifth of their range, so the shift isn't given as a value."]}, "run_times": {"this_property": ["r²SCAN single point with electric field gradients (22 atoms, 540 k-points): 1.8 min on 4 vCPUs (Intel Xeon).", "r²SCAN single point with electric field gradients on a coarser k-mesh as a check (22 atoms, 216 k-points): 1.9 min on 4 vCPUs (Intel Xeon).", "r²SCAN single point (22 atoms, 216 k-points): 27 s on 16 vCPUs (AMD EPYC).", "Together these used 22 vCPU-minutes."]}}